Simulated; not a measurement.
{"title": "HF breaking the last Si–Si back bond of (*Si)SiF₃, with NH₃ as the proton's relay, on Si(110), with one H on each top Si atom (after 2 HF)", "sort": "cleavage of the last back bond", "process": "chemical etching, by neutral molecules or atoms in a vacuum, with no ions, light or solvent", "equation": "(*Si)SiF₃ + HF(g) + NH₃(g) → *SiH + NH₃(g) + SiF₄(g)", "notation": "A star marks an atom that is bound to the rest of the solid, a dot a dangling bond, and (g) one molecule or atom in the gas.", "surface": "Si(110), with one H on each top Si atom. On the reacting Si atom, F took the place of H. The surface had already been through (*Si)(*SiH)₂SiF + HF(g) → (*Si)(*SiH)SiF₂ + *SiH₂. Then came (*Si)(*SiH)SiF₂ + HF(g) → (*Si)SiF₃ + *SiH₂. Each earlier step gave the lowest such product that a search found, whatever its barrier.", "molecules": ["HF, hydrogen fluoride", "NH₃, ammonia"], "series": [{"series": "A molecule breaks one of a surface atom's bonds (the etchant: HF; the surface: Si(110), with one H on each top Si atom; the site: 1; the bond: to *Si (a back bond); the atom's end groups: F₃; the atom's bonds to the solid: 1; the earlier steps: 2 × HF)", "what_changes": "the proton's relay", "here": "NH₃"}, {"series": "A molecule breaks one of a surface atom's bonds (the etchant: HF; the proton's relay: NH₃; the atom's end groups: F₃; the atom's bonds to the solid: 1; the earlier steps: 2 × HF; the kind of bond: one to the solid)", "what_changes": "the surface and its site", "here": "Si(110), with one H on each top Si atom; site 1; (*Si)SiF₃; bond to *Si (a back bond)"}, {"series": "A molecule breaks one of a surface atom's bonds (the etchant: HF; the proton's relay: NH₃; the surface: Si(110), with one H on each top Si atom; the site: 1; the atom's end groups at first: F; the kind of bond: one to the solid; the earlier steps' gas: HF)", "what_changes": "the number of earlier steps on that atom, and where an atom has unlike bonds the one that breaks", "here": "2, (*Si)SiF₃, bond to *Si (a back bond)"}], "method": {"slab": "The slab was cut from the bulk crystal, with 5 atomic layers and an H-capped back. The lowest layer and its H are held. For this record DFT relaxed all but the 24 held atoms of the slab's 88 (Si₆₀H₂₅F₃), in a periodic cell of 11.53 by 10.87 Å at 90° (1.25 nm²) that is 27.5 Å high. The cell's sides and the held atoms' places were set beforehand, with our DFT code, another plane-wave PAW code.", "dft": "Plane-wave PAW DFT in VASP 6.6.1, with a cutoff of 500 eV, a 2×2 mesh of k-points shifted from Γ by 0.5 and 0.5 of a step, Gaussian smearing of 0.01 eV and a dipole correction. Each gas is one molecule in a box, at the same cutoff. The PAW datasets are VASP's F_GW_new, H_GW, N_GW_new and Si, whose projectors are applied in real space on slabs. Structures were converged on r²SCAN+rVV10's own forces, to 0.03 eV/Å unless a doubt says otherwise, by our optimiser, in which a learned potential only chooses the next point. Each energy is then a single point from a fresh start, with its total moment held at a whole number. Where a closed shell on a slab had orbitals that polarise easily, or a narrow gap, a start with opposed moments was tried too, and a triplet if that won, if the gap was narrow or, in r²SCAN+rVV10, if one atom had filled and empty levels close together. A molecule with a small gap was tried at other total moments. Other methods began from r²SCAN+rVV10's moments, and on a slab kept an open shell's total. The lowest state is given, and that search can miss a lower one. The values in HSE06-D3(BJ), rev-vdW-DF2 and RPBE are such single points on r²SCAN+rVV10's structures, and not those methods' own minima or saddles. RPBE has no dispersion term, so can put a state that dispersion binds, as it does a large adsorbed molecule, far too high. Short launches in RPBE start each run, seed its spins, and print the charges of r²SCAN+rVV10's orbitals, which they then hold still. Their energies and forces, of which VASP can warn, aren't used. HSE06's exact exchange is on VASP's coarser grid (PRECFOCK = Fast), which by an estimate puts about 1% of such cases off by 0.02 to 0.05 eV, or over 10% of a small value.", "search": "Paths were searched with the potential PET-MAD (PET-MAD-S 1.6, learned from r²SCAN without spin), with D3(BJ) added. From 1 choice of reacting atoms it relaxed 151 poses with the bonds half made, tried to climb from 2 of them to saddles, and drove the bonds from 42 other starts, and found 1 path. 3 of the lowest paths were then tried in DFT. The record gives one that runs downhill from the gas if there is one, and otherwise the lowest, preferring those without side reactions. Each saddle has a negative curvature in DFT, and was followed down on both sides. A lower path, or another reaction altogether, may exist. Any barrier between the gas and the path's start wasn't searched for in DFT. Beside those counts, a second search from 21 new starts, with another learned potential, offered DFT two further paths. The path that is given came from it. The lowest product was also sought by a second search, from new starts.", "clusters": "A value “on a cluster” is the slab's in HSE06-D3(BJ), plus the named method's less HSE06-D3(BJ)'s on H13F4NSi5, which is cut from each structure around the reacting atoms, with H on its 9 cut bonds. A gas is its own cluster. Those runs are PySCF's, all-electron and scalar-relativistic (X2C), with density fitting and no counterpoise correction. The functionals are in x2c-TZVPPall with added diffuse functions, and the VV10 and rVV10 terms are evaluated on densities that were converged without them. CCSD(T) is on restricted Hartree–Fock orbitals in x2c-TZVPPall, with a frozen core, and without the empty natural orbitals that MP2 and HSE06 hardly fill. MP2 adds those orbitals and the step to x2c-QZVPPall with diffuse functions, without extrapolating. Whatever the cluster leaves out, such as most of a molecule's binding by dispersion, stays the hybrid's. As a test of the cut, the change from r²SCAN+rVV10 to HSE06-D3(BJ) in the barrier differs by 0.05 eV between cluster and slab, or 10% of that value. In six steps of deposition, ωB97M-V's values on a cluster lay a mean 0.07 eV (6%) from its values on the whole slab in our DFT code, mostly binding more, and 0.19 eV (25%) for one adsorption.", "zero_point_terms": "They are harmonic, from the vibrations of 14 atoms at and around the reacting bonds, with all the others held. DFT's are from central differences of 0.03 Å, which soften the turning of an X–H, so that a free H₂'s or HF's reads up to about 200i cm⁻¹. "}, "known_errors": ["Where 17 saddles from the same search were set against experiments, mostly for small molecules on silicon and metals, r²SCAN+rVV10's energy from the gas was off by 0.38 eV on average (70% of their mean size), and too low in 16. Against seven measured activation energies of eliminations from silanes, halodisilanes and germanes in the gas, r²SCAN+rVV10 with zero-point terms was off by 0.18 eV on average (8%), and missed our mark on the changes between like reactions (0.28 eV off, or about 100% of their mean size). On those molecules ωB97M-V (7%) and CCSD(T) (5%) met our marks. The highest step of one atom's removal didn't predict the measured activation energies of eight whole etches of Si and SiO₂, and missed our mark. Three of those, all by halogens or their atoms, had a stage for which no path to a stable product was found, and the other five were off by 0.8 eV on average (about 80%). These checks, and any counts of repeated searches, are from calculations in our DFT code, another code. The quickest 26 of 28 steps that were searched afresh in both codes had the same sort of outcome, though in one a search found only a part of the path. Their r²SCAN+rVV10 barriers and other energies differed by a mean 0.018 eV (under 2%), and by at most 0.05 eV but for two reaction energies (0.13 and 0.28 eV), whose searches probably found different products. The other 2 weren't compared.", "In a random 44 steps with a whole barrier, a harder search from another seed moved that by a mean 0.04 eV (3%), and lowered no highest saddle by over 0.05 eV, but in two it found only a barrier 0.3 or 0.5 eV (5 or 48%) higher. Of eight with a partial or stray path, it lowered one by 1.05 eV (75% of those barriers' mean). Of 11 with no barrier, it gave a saddle in one. ", "Energies are electronic ones, extrapolated to no smearing, with no zero-point, thermal or entropy terms and no spin–orbit coupling. They hold for this slab and coverage, and the slab's size wasn't varied for this case.", "A surface that earlier steps prepared may not be in its lowest form. ", "The earlier steps leave the group in a pit, where its neighbours' new atoms can press on it, and its leaving relieves that strain. "], "reacting_bonds": {"mechanism_searched": "The reacting Si atom gains F, and the Si atom from which it parts gains H. The proton goes by way of NH₃, which takes it and gives up one of its own.", "site_and_mechanism": "by a relay", "bonds_to_form": ["Si49–F89", "N91–H90", "Si46–H92"], "bonds_to_break": ["F89–H90", "N91–H92", "Si49–Si46"]}, "outcome": "Three saddles were found on the path.", "values": [{"quantity": "barrier", "definition": "The energy of saddle 2 less that of intermediate 1. It's the path's largest rise from a minimum to a later saddle. Each method takes its own largest such value, among the sound states that it calculated, so in CCSD(T) on a cluster, HSE06-D3(BJ), rev-vdW-DF2, RPBE and ωB97M-V on a cluster it's from the adsorbed complex to saddle 1.", "eV": {"r²SCAN+rVV10": 0.47, "CCSD(T) on a cluster": 0.61, "HSE06-D3(BJ)": 0.59, "rev-vdW-DF2": 0.51, "RPBE": 0.75, "ωB97M-V on a cluster": 0.51}, "agreement": "The slab's 3 methods with dispersion span 0.12 eV, or 26% of r²SCAN+rVV10's value.", "zero_point_term_to_add_eV": {"r²SCAN+rVV10": -0.02}}, {"quantity": "saddle's energy from the gas", "definition": "The energy of saddle 1 less that of the reactants apart. It's negative where the saddle lies below the gas's level.", "eV": {"r²SCAN+rVV10": -0.49, "CCSD(T) on a cluster": -0.17, "HSE06-D3(BJ)": -0.31, "rev-vdW-DF2": -0.41, "RPBE": 0.25, "ωB97M-V on a cluster": -0.32}, "agreement": "The slab's 3 methods with dispersion agree on the sign, and span 0.18 eV, or 37% of r²SCAN+rVV10's value. RPBE, without dispersion, has the opposite sign to r²SCAN+rVV10.", "zero_point_term_to_add_eV": {"r²SCAN+rVV10": 0.14}}, {"quantity": "reverse barrier", "definition": "The energy of saddle 1 less that of the path's end. It's the largest such rise on the way back from the path's end.", "eV": {"r²SCAN+rVV10": 2.51, "CCSD(T) on a cluster": 2.9, "HSE06-D3(BJ)": 2.5, "rev-vdW-DF2": 2.4, "RPBE": 3.32, "ωB97M-V on a cluster": 2.69}, "agreement": "The slab's 3 methods with dispersion span 0.11 eV, or 4% of r²SCAN+rVV10's value.", "zero_point_term_to_add_eV": {"r²SCAN+rVV10": 0.09}}, {"quantity": "largest rise", "definition": "Each method's own largest rise from one state to a later one, between the reactants and the products, among the states that it calculated. In r²SCAN+rVV10 it's from intermediate 1 to saddle 2.", "eV": {"r²SCAN+rVV10": 0.47, "CCSD(T) on a cluster": 0.61, "HSE06-D3(BJ)": 0.59, "rev-vdW-DF2": 0.51, "RPBE": 0.75, "ωB97M-V on a cluster": 0.51}, "agreement": "The slab's 3 methods with dispersion span 0.12 eV, or 26% of r²SCAN+rVV10's value.", "zero_point_term_to_add_eV": {"r²SCAN+rVV10": -0.02}}, {"quantity": "adsorption energy", "definition": "The energy of the adsorbed complex less that of the reactants apart. It's negative where the gas binds, before it reacts. Only places near the reacting sites were searched.", "eV": {"r²SCAN+rVV10": -0.96, "CCSD(T) on a cluster": -0.78, "HSE06-D3(BJ)": -0.9, "rev-vdW-DF2": -0.92, "RPBE": -0.5, "ωB97M-V on a cluster": -0.83}, "agreement": "The slab's 3 methods with dispersion agree on the sign, and span 0.06 eV, or 6% of r²SCAN+rVV10's value. RPBE, without dispersion, has the same sign as r²SCAN+rVV10.", "zero_point_term_to_add_eV": {"r²SCAN+rVV10": 0.15}}, {"quantity": "reaction energy", "definition": "The energy of the products apart less that of the reactants apart. It's negative where the step releases energy. The surface after was relaxed from this path's end, and may not be in its lowest form.", "eV": {"r²SCAN+rVV10": -2.6, "CCSD(T) on a cluster": -2.66, "HSE06-D3(BJ)": -2.38, "rev-vdW-DF2": -2.44, "RPBE": -3.29, "ωB97M-V on a cluster": -2.59}, "agreement": "The slab's 3 methods with dispersion agree on the sign, and span 0.22 eV, or 8% of r²SCAN+rVV10's value. RPBE, without dispersion, has the same sign as r²SCAN+rVV10.", "zero_point_term_to_add_eV": {"r²SCAN+rVV10": 0.02}}, {"quantity": "reaction energy before anything leaves", "definition": "The energy of the path's end less that of the reactants apart.", "eV": {"r²SCAN+rVV10": -3.0, "CCSD(T) on a cluster": -3.07, "HSE06-D3(BJ)": -2.81, "rev-vdW-DF2": -2.82, "RPBE": -3.07, "ωB97M-V on a cluster": -3.01}, "agreement": "The slab's 3 methods with dispersion agree on the sign, and span 0.19 eV, or 6% of r²SCAN+rVV10's value. RPBE, without dispersion, has the same sign as r²SCAN+rVV10.", "zero_point_term_to_add_eV": {"r²SCAN+rVV10": 0.06}}, {"quantity": "desorption energy of what leaves", "definition": "The energy of the products apart less that of the path's end. It includes the surface's relaxation afterwards, and no barrier to it was searched for.", "eV": {"r²SCAN+rVV10": 0.41, "CCSD(T) on a cluster": 0.41, "HSE06-D3(BJ)": 0.43, "rev-vdW-DF2": 0.38, "RPBE": -0.22, "ωB97M-V on a cluster": 0.41}, "agreement": "The slab's 3 methods with dispersion agree on the sign, and span 0.05 eV, or 12% of r²SCAN+rVV10's value. RPBE, without dispersion, has the opposite sign to r²SCAN+rVV10.", "zero_point_term_to_add_eV": {"r²SCAN+rVV10": -0.04}}], "rate_constants": {"about": "log₁₀ of rates in s⁻¹ over one saddle at one site, by harmonic transition-state theory. Each takes its method's energies, and r²SCAN+rVV10's quantum vibrations of the atoms that the zero-point terms cover, with those under 50 cm⁻¹ raised to that. The spread is that of the methods with dispersion. It isn't the whole error, since tunnelling, other paths, anharmonic motion and the other atoms' entropy are left out. None is given where a barrier is too low for the theory, or from a molecule that the method binds by under 3kT. They haven't been checked against measurements, and aren't rates of growth or etching.", "tables": [{"of": "From intermediate 1 over saddle 2. In CCSD(T) on a cluster, HSE06-D3(BJ), rev-vdW-DF2 and ωB97M-V on a cluster another of the path's rises is larger, so there the step can be slower than this.", "rates": [{"celsius": 25, "log10_per_second": {"r²SCAN+rVV10": 5.7, "CCSD(T) on a cluster": 6.5, "HSE06-D3(BJ)": 7.6, "rev-vdW-DF2": 6.3, "RPBE": null, "ωB97M-V on a cluster": 6.1}, "spread_in_decades": 1.9}, {"celsius": 250, "log10_per_second": {"r²SCAN+rVV10": 9.2, "CCSD(T) on a cluster": 9.7, "HSE06-D3(BJ)": 10.3, "rev-vdW-DF2": 9.5, "RPBE": null, "ωB97M-V on a cluster": 9.4}, "spread_in_decades": 1.1}, {"celsius": 600, "log10_per_second": {"r²SCAN+rVV10": 11.0, "CCSD(T) on a cluster": 11.3, "HSE06-D3(BJ)": 11.7, "rev-vdW-DF2": 11.2, "RPBE": null, "ωB97M-V on a cluster": 11.1}, "spread_in_decades": 0.7}]}, {"of": "Backwards from the path's end over saddle 1. The molecule can desorb instead, so this doesn't rank gases by how readily they react.", "rates": [{"celsius": 25, "log10_per_second": {"r²SCAN+rVV10": -33.7, "CCSD(T) on a cluster": -40.2, "HSE06-D3(BJ)": -33.5, "rev-vdW-DF2": -31.9, "RPBE": null, "ωB97M-V on a cluster": -36.7}, "spread_in_decades": 8.3}, {"celsius": 250, "log10_per_second": {"r²SCAN+rVV10": -15.2, "CCSD(T) on a cluster": -18.9, "HSE06-D3(BJ)": -15.0, "rev-vdW-DF2": -14.1, "RPBE": null, "ωB97M-V on a cluster": -16.9}, "spread_in_decades": 4.8}, {"celsius": 600, "log10_per_second": {"r²SCAN+rVV10": -5.4, "CCSD(T) on a cluster": -7.6, "HSE06-D3(BJ)": -5.3, "rev-vdW-DF2": -4.8, "RPBE": null, "ωB97M-V on a cluster": -6.4}, "spread_in_decades": 2.8}]}]}, "notes": ["Where two minima follow each other on the path, the saddle between them wasn't located. They can differ in conformation or in bonding.", "A separate search over sites and conformers found no product of this equation alone that lies more than 0.05 eV below this path's."], "states": {"about": "All of these are r²SCAN+rVV10's, unless a key names another method. An atom's number is its place in the cell, and a bonded neighbour is any atom within about 1.3 times the sum of the covalent radii, which at a saddle can be a mere contact. Energies count from the surface before the step, with any arriving gas far away. An imaginary wavenumber is from DFT's curvature along a direction that the optimiser's model gave, so its size is roughly a lower limit. Stiff vibrations are the harmonic ones above 1300 cm⁻¹, of the atoms around the reacting bonds alone. A slab's gap and edges are those of the whole thin slab at its k-points, surface states and underside included, so they aren't the material's own. Those points omit Γ, so they can overstate even the slab's gap, and serve only to compare states. Where a molecule has no bound empty level, its LUMO is a state of its box. The dipole is the whole cell's, and is positive where its positive end is on top. Bader's charges are left out where their basins were doubtful, and on a slab with covalent bonds between like atoms, where their signs can mislead. Hirshfeld's are on another scale, and are usually several times smaller. ", "in_order": [{"state": "the surface before the step", "is": "a minimum", "lengths_Å": {"Si49–Si46": 2.41}, "bonded_neighbours_Å": {"Si46": "Si37 2.35, Si39 2.36, Si49 2.41, Si28 2.45", "Si49": "F85 1.59, F87 1.59, F84 1.59, Si46 2.41"}, "hirshfeld_charges_e": {"Si46": 0.02, "Si49": 0.47}, "gap_eV": {"r²SCAN+rVV10": 2.06, "HSE06-D3(BJ)": 2.5}, "band_edges_from_the_vacuum_eV": {"r²SCAN+rVV10": {"highest_filled": -5.54, "lowest_empty": -3.48}, "HSE06-D3(BJ)": {"highest_filled": -5.8, "lowest_empty": -3.3}}, "dipole_e_Å": -0.18}, {"state": "the first arriving gas", "is": "a molecule of HF", "lengths_Å": {"F89–H90": 0.92}, "stiff_vibrations_per_cm": [4055], "bonded_neighbours_Å": {"F89": "H90 0.92", "H90": "F89 0.92"}, "hirshfeld_charges_e": {"F89": -0.22, "H90": 0.22}, "homo_lumo_gap_eV": {"r²SCAN+rVV10": 9.72, "HSE06-D3(BJ)": 10.73}}, {"state": "the second arriving gas", "is": "a molecule of NH₃", "lengths_Å": {"N91–H92": 1.01}, "stiff_vibrations_per_cm": [1663, 1665, 3449, 3570, 3574], "bonded_neighbours_Å": {"N91": "H93 1.01, H92 1.01, H94 1.01", "H92": "N91 1.01"}, "hirshfeld_charges_e": {"N91": -0.3, "H92": 0.1}, "homo_lumo_gap_eV": {"r²SCAN+rVV10": 6.21, "HSE06-D3(BJ)": 6.75}}, {"state": "the adsorbed complex", "is": "a minimum off the path, the lowest that was found with the gas whole, which may lie at another site", "energy_eV": -0.96, "lengths_Å": {"N91–H90": 1.57, "F89–H90": 0.99, "N91–H92": 1.02, "F89–Si52": 3.2, "H93–F84": 2.41}, "stiff_vibrations_per_cm": [1650, 1659, 2745, 3448, 3556, 3574], "bonded_neighbours_Å": {"Si52": "H75 1.49, Si57 2.31, Si47 2.32, Si59 2.33", "F84": "Si49 1.60", "F89": "H90 0.99", "H90": "F89 0.99", "N91": "H94 1.01, H93 1.02, H92 1.02", "H92": "N91 1.02", "H93": "N91 1.02"}, "hirshfeld_charges_e": {"Si52": 0.07, "F84": -0.15, "F89": -0.26, "H90": 0.1, "N91": -0.19, "H92": 0.12, "H93": 0.12}, "gap_eV": {"r²SCAN+rVV10": 2.04, "HSE06-D3(BJ)": 2.48}, "dipole_e_Å": 0.07}, {"state": "the path's start", "is": "a minimum", "energy_eV": -0.85, "lengths_Å": {"Si49–F89": 3.24, "N91–H90": 1.59, "Si46–H92": 5.86, "F89–H90": 0.98, "N91–H92": 1.01, "Si49–Si46": 2.4}}, {"state": "saddle 1", "is": "a saddle", "energy_eV": -0.49, "lengths_Å": {"Si49–F89": 2.27, "N91–H90": 1.39, "Si46–H92": 5.52, "F89–H90": 1.06, "N91–H92": 1.02, "Si49–Si46": 2.41}, "angles_deg": {"H90–F89–Si49": 106, "Si46–Si49–F89": 164, "F89–H90–N91": 174, "H92–N91–H90": 107, "N91–H92–Si46": 101, "Si49–Si46–H92": 28}, "stiff_vibrations_per_cm": [1321, 1408, 1642, 1653, 1798, 3431, 3529, 3577], "bonded_neighbours_Å": {"Si46": "Si37 2.35, Si39 2.35, Si49 2.41, Si28 2.44", "Si49": "F85 1.59, F84 1.60, F87 1.61, F89 2.27, Si46 2.41", "F89": "H90 1.06, Si49 2.27", "H90": "F89 1.06", "N91": "H94 1.01, H93 1.02, H92 1.02", "H92": "N91 1.02"}, "hirshfeld_charges_e": {"Si46": -0.01, "Si49": 0.46, "F89": -0.22, "H90": 0.1, "N91": -0.15, "H92": 0.13}, "gap_eV": {"r²SCAN+rVV10": 2.1, "HSE06-D3(BJ)": 2.53}, "dipole_e_Å": 0.43}, {"state": "intermediate 1", "is": "a minimum", "energy_eV": -1.14, "lengths_Å": {"Si49–F89": 1.68, "N91–H90": 1.04, "Si46–H92": 4.91, "F89–H90": 1.69, "N91–H92": 1.03, "Si49–Si46": 2.46}, "bonded_neighbours_Å": {"Si46": "Si37 2.35, Si39 2.36, Si28 2.44, Si49 2.46", "Si49": "F84 1.64, F85 1.64, F89 1.68, F87 1.69, Si46 2.46", "F89": "Si49 1.68", "H90": "N91 1.04", "N91": "H94 1.01, H92 1.03, H93 1.03, H90 1.04", "H92": "N91 1.03"}, "hirshfeld_charges_e": {"Si46": 0.0, "Si49": 0.41, "F89": -0.19, "H90": 0.14, "N91": -0.05, "H92": 0.15}, "gap_eV": {"r²SCAN+rVV10": 2.09, "HSE06-D3(BJ)": 2.52}, "dipole_e_Å": 0.92}, {"state": "intermediate 2", "is": "a minimum", "energy_eV": -1.07, "lengths_Å": {"Si49–F89": 1.64, "N91–H90": 1.02, "Si46–H92": 4.42, "F89–H90": 2.63, "N91–H92": 1.06, "Si49–Si46": 2.47}}, {"state": "saddle 2", "is": "a saddle", "energy_eV": -0.67, "lengths_Å": {"Si49–F89": 1.59, "N91–H90": 1.02, "Si46–H92": 4.72, "F89–H90": 4.51, "N91–H92": 1.04, "Si49–Si46": 3.21}, "angles_deg": {"H90–F89–Si49": 76, "Si46–Si49–F89": 131, "F89–H90–N91": 78, "H92–N91–H90": 110, "N91–H92–Si46": 153, "Si49–Si46–H92": 39}, "bonded_neighbours_Å": {"Si46": "Si39 2.36, Si37 2.37, Si28 2.43", "Si49": "F85 1.59, F89 1.59, F84 1.60, F87 1.63", "F89": "Si49 1.59", "H90": "N91 1.02", "N91": "H90 1.02, H94 1.02, H92 1.04, H93 1.04", "H92": "N91 1.04"}, "hirshfeld_charges_e": {"Si46": -0.07, "Si49": 0.57, "F89": -0.2, "H90": 0.2, "N91": -0.04, "H92": 0.13}, "gap_eV": {"r²SCAN+rVV10": 2.02, "HSE06-D3(BJ)": 2.45}, "dipole_e_Å": 0.89}, {"state": "intermediate 3", "is": "a minimum", "energy_eV": -1.52, "lengths_Å": {"Si49–F89": 1.56, "N91–H90": 1.02, "Si46–H92": 5.15, "F89–H90": 4.7, "N91–H92": 1.05, "Si49–Si46": 5.13}}, {"state": "intermediate 4", "is": "a minimum", "energy_eV": -2.29, "lengths_Å": {"Si49–F89": 1.56, "N91–H90": 1.02, "Si46–H92": 2.11, "F89–H90": 4.16, "N91–H92": 1.12, "Si49–Si46": 6.87}, "stiff_vibrations_per_cm": [1423, 1446, 1629, 1654, 1883, 3282, 3421, 3506], "bonded_neighbours_Å": {"Si46": "Si28 2.35, Si39 2.36, Si37 2.36", "Si49": "F85 1.56, F89 1.56, F84 1.56, F87 1.57", "F89": "Si49 1.56", "H90": "N91 1.02", "N91": "H90 1.02, H93 1.02, H94 1.03, H92 1.12", "H92": "N91 1.12"}, "hirshfeld_charges_e": {"Si46": -0.1, "Si49": 0.69, "F89": -0.16, "H90": 0.14, "N91": -0.07, "H92": 0.07}, "gap_eV": {"r²SCAN+rVV10": 1.91, "HSE06-D3(BJ)": 2.33}, "dipole_e_Å": 0.61}, {"state": "saddle 3", "is": "a saddle", "energy_eV": -2.26, "lengths_Å": {"Si49–F89": 1.56, "N91–H90": 1.02, "Si46–H92": 1.86, "F89–H90": 4.58, "N91–H92": 1.3, "Si49–Si46": 6.99}, "angles_deg": {"H90–F89–Si49": 51, "Si46–Si49–F89": 98, "F89–H90–N91": 169, "H92–N91–H90": 111, "N91–H92–Si46": 162, "Si49–Si46–H92": 29}, "imaginary_wavenumber_per_cm": 931, "stiff_vibrations_per_cm": [1312, 1608, 1627, 3369, 3493, 3542], "bonded_neighbours_Å": {"Si46": "H92 1.86, Si39 2.35, Si37 2.36, Si28 2.36", "Si49": "F89 1.56, F85 1.56, F84 1.56, F87 1.57", "F89": "Si49 1.56", "H90": "N91 1.02", "N91": "H90 1.02, H93 1.02, H94 1.02, H92 1.30", "H92": "N91 1.30, Si46 1.86"}, "hirshfeld_charges_e": {"Si46": -0.06, "Si49": 0.69, "F89": -0.16, "H90": 0.12, "N91": -0.12, "H92": 0.03}, "gap_eV": {"r²SCAN+rVV10": 2.04, "HSE06-D3(BJ)": 2.47}, "dipole_e_Å": 0.43}, {"state": "the path's end", "is": "a minimum", "energy_eV": -3.0, "lengths_Å": {"Si49–F89": 1.56, "N91–H90": 1.02, "Si46–H92": 1.49, "F89–H90": 4.64, "N91–H92": 2.91, "Si49–Si46": 7.5}, "stiff_vibrations_per_cm": [1648, 1652, 2203, 3432, 3556, 3559], "bonded_neighbours_Å": {"Si46": "H92 1.49, Si28 2.34, Si37 2.35, Si39 2.35", "Si49": "F89 1.56, F85 1.56, F84 1.56, F87 1.57", "F89": "Si49 1.56", "H90": "N91 1.02", "N91": "H94 1.02, H90 1.02, H93 1.02", "H92": "Si46 1.49"}, "hirshfeld_charges_e": {"Si46": 0.06, "Si49": 0.69, "F89": -0.16, "H90": 0.09, "N91": -0.27, "H92": -0.07}, "gap_eV": {"r²SCAN+rVV10": 2.12, "HSE06-D3(BJ)": 2.56}, "dipole_e_Å": 0.14}, {"state": "the surface after the step", "is": "a minimum", "lengths_Å": {"Si46–H92": 1.49}, "stiff_vibrations_per_cm": [2179], "bonded_neighbours_Å": {"Si46": "H92 1.49, Si39 2.34, Si37 2.34, Si28 2.34", "H92": "Si46 1.49"}, "hirshfeld_charges_e": {"Si46": 0.06, "H92": -0.07}, "gap_eV": {"r²SCAN+rVV10": 2.12, "HSE06-D3(BJ)": 2.55}, "band_edges_from_the_vacuum_eV": {"r²SCAN+rVV10": {"highest_filled": -5.35, "lowest_empty": -3.23}, "HSE06-D3(BJ)": {"highest_filled": -5.59, "lowest_empty": -3.03}}, "dipole_e_Å": -0.02}, {"state": "the first leaving gas", "is": "a molecule of NH₃", "lengths_Å": {"N91–H90": 1.01}, "stiff_vibrations_per_cm": [1661, 1662, 3443, 3564, 3565], "bonded_neighbours_Å": {"H90": "N91 1.01", "N91": "H94 1.01, H93 1.01, H90 1.01"}, "hirshfeld_charges_e": {"H90": 0.1, "N91": -0.3}, "homo_lumo_gap_eV": {"r²SCAN+rVV10": 6.21, "HSE06-D3(BJ)": 6.76}}, {"state": "the second leaving gas", "is": "a molecule of SiF₄", "lengths_Å": {"Si49–F89": 1.56}, "bonded_neighbours_Å": {"Si49": "F87 1.56, F85 1.56, F84 1.56, F89 1.56", "F89": "Si49 1.56"}, "hirshfeld_charges_e": {"Si49": 0.7, "F89": -0.17}, "homo_lumo_gap_eV": {"r²SCAN+rVV10": 10.5, "HSE06-D3(BJ)": 11.51}}]}, "structures": {"about": "Positions in Å of the reacting groups and the atoms that hold them, with the vacuum along +z. The minima and saddles are r²SCAN+rVV10's. The slab is periodic in its plane, so two bonded atoms may be printed a cell apart.", "the path's start": "Si28 5.76 4.06 11.21; Si37 3.80 1.27 13.02; Si39 7.71 1.28 13.00; Si46 5.75 2.59 13.16; Si49 5.62 2.85 15.55; F84 5.94 1.41 16.12; F85 4.16 3.12 16.09; F87 6.61 3.74 16.42; F89 5.29 2.46 18.74; H90 6.25 2.29 18.77; N91 7.82 2.03 18.70; H92 8.02 1.10 18.35; H93 8.22 2.69 18.04; H94 8.31 2.14 19.58", "saddle 1": "Si28 5.77 4.04 11.21; Si37 3.82 1.29 12.99; Si39 7.72 1.27 13.00; Si46 5.78 2.57 13.16; Si49 5.88 2.81 15.56; F84 5.71 1.39 16.26; F85 4.50 3.49 15.95; F87 7.47 2.95 15.78; F89 6.16 3.61 17.66; H90 7.02 3.14 18.05; N91 8.17 2.46 18.43; H92 8.09 1.52 18.05; H93 8.97 2.89 17.98; H94 8.36 2.39 19.43", "saddle 2": "Si28 5.76 4.00 11.22; Si37 3.91 1.36 13.00; Si39 7.62 1.37 12.97; Si46 5.77 2.79 13.33; Si49 5.81 2.92 16.54; F84 5.87 1.62 17.46; F85 4.28 2.89 16.14; F87 7.39 2.89 16.12; F89 5.87 4.16 17.53; H90 9.76 1.99 18.26; N91 9.34 1.44 17.52; H92 8.65 2.02 16.99; H93 10.08 1.14 16.85; H94 8.86 0.62 17.88", "saddle 3": "Si28 5.77 4.05 11.11; Si37 3.90 1.37 12.93; Si39 7.63 1.37 12.93; Si46 5.77 2.80 13.11; Si49 3.56 6.25 18.77; F84 3.67 6.17 20.33; F85 2.10 5.89 18.35; F87 4.56 5.21 18.16; F89 3.94 7.69 18.32; H90 5.51 3.69 16.75; N91 5.78 2.85 16.23; H92 5.78 3.07 14.95; H93 6.72 2.56 16.50; H94 5.13 2.09 16.42", "the path's end": "Si28 5.77 4.07 11.04; Si37 3.84 1.34 12.97; Si39 7.69 1.34 12.96; Si46 5.76 2.69 12.93; Si49 3.10 6.42 18.86; F84 3.04 6.39 20.42; F85 1.64 6.43 18.30; F87 3.85 5.14 18.36; F89 3.86 7.70 18.40; H90 5.27 3.42 17.32; N91 5.82 2.67 16.91; H92 5.77 3.55 14.14; H93 6.77 3.03 16.80; H94 5.88 1.93 17.60"}, "run_times": ["search for the lowest product with the learned potential PET-MAD and D3(BJ), 4 runs (86 to 94 atoms): 181 to 248 s each on 16 vCPUs (AMD EPYC).", "relaxations with the learned potential PET-MAD and D3(BJ) (88 atoms): 217 s on 8 vCPUs (AMD EPYC).", "search for the step's paths with the learned potential PET-MAD and D3(BJ) (94 atoms): 8,540 s on 16 vCPUs (AMD EPYC).", "starts for a second search with the learned potential PET-MAD and D3(BJ) (94 atoms): 379 s on 8 vCPUs (AMD EPYC).", "searches for saddles and their ends with a learned potential, and not DFT (94 atoms): 134 s on one shared H100.", "single points on a second search's paths with the learned potential PET-MAD and D3(BJ) (94 atoms): 177 s on 4 vCPUs (AMD EPYC).", "first guesses at the step's saddles with the learned potential PET-MAD and D3(BJ) (90 atoms): 231 s on 16 vCPUs (Intel Xeon).", "relaxations with a learned potential, and not DFT (85 atoms): 5 s on one shared H100.", "checks of the proposed structures with the learned potential PET-MAD and D3(BJ) (90 atoms): 26 s on 8 vCPUs (Intel Xeon).", "single points of a molecule or a capped cluster in HSE06-D3(BJ), ωB97M-V, r²SCAN+rVV10, in a triple-zeta basis, in PySCF, 13 runs (2 to 23 atoms): 8 to 255 s each on 8 vCPUs (AMD EPYC, Intel Xeon).", "CCSD(T) of a molecule or a capped cluster in a triple-zeta basis, with MP2 in a quadruple-zeta one, in PySCF, 8 runs (17 to 23 atoms): 464 to 2,610 s each on 16 vCPUs (AMD EPYC, Intel Xeon).", "CCSD(T) of a molecule or a capped cluster in a triple-zeta basis, with MP2 in a quadruple-zeta one, in PySCF, 5 runs (2 to 14 atoms): 7 to 59 s each on 8 vCPUs (AMD EPYC, Intel Xeon)."]}